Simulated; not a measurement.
{"material": "amorphous SiO₂/largely crystalline HfO₂ with an oxide layer of 50% Pb and 50% Sr", "family": "dipole layers between amorphous silica and largely crystalline hafnia", "design": {"dopant": "Sr", "codopant": "Pb", "share": 50}, "added_cations_1e14_per_cm2": {"Pb": 3.63, "Sr": 3.63}, "method": "Learned potentials made this structure. NEP89 quenched the two films, and PET-MAD relaxed them, and then, with every mass set to 25 u, melted the middle of the stack at 5000 K, held it at 3200 K for 4.5 ps, cooled it to 1400 K in 9 ps and then to 100 K, and relaxed it. r²SCAN at 500 eV (PAW, Γ point, dipole correction) then relaxed it for up to 12 steps, towards 0.12 eV/Å. Atoms tagged 0 stayed where the potentials put them, and those tagged 2 moved as one body. The undoped stacks' and crystalline oxides' values were calculated beforehand in the DFT code, with the same PAW files. A threshold shift is the vacuum step of a blank, which is the same stack with a layer of HfO₂, less this stack's.", "check_against_measurements": "This method missed its check: for six elements, differences between mean shifts were 0.32 V off, where 0.25 was allowed and predicting no change gives 0.44. That supports a large change's direction, and not its size. The other quantities are unchecked. No measured shift was compared for Pb. Measured with Sr alone, in other stacks: the most negative of five caps of unknown dose (Kirsch et al., Applied Physics Letters, 2008), whose shifts were 0.25 to 0.6 V in size (Sivasubramani et al., VLSI Symposium 2007).", "limits": "There is no silicon channel, gate metal or fixed charge, and the layer was put at the interface by hand. The potentials have no explicit long-range electrostatics. PET-MAD's energies favour large dipoles more than r²SCAN's do, so it probably exaggerates differences between layers. The slab's free faces can set its gap. The melt's height is fixed by an assumed volume for each oxide, which the added thickness mostly repeats.", "note": "This is one small glass. Its step scatters from glass to glass by 0.6 to 1.2 V, depending on the layer, so only the mean of many is a prediction. A state's shares are as the DFT code divides it among the atoms, and another division would give other shares.", "zero_of_the_shifts": "The blank only adds HfO₂ to HfO₂, which should shift nothing, yet its vacuum step lies 0.26 ± 0.05 V from that of the stack with no layer, for an unknown cause. So the zero of these shifts is unsure by about that much, and those from the blank were mostly more negative than the measured ones.", "threshold_shift_of_all_cells_V": {"mean": -1.064, "standard_error": 0.081, "cells": 126, "mean_from_the_stack_with_no_layer": -0.791}, "r2SCAN": {"vacuum_step_hafnia_less_silica_eV": -1.701, "slab_gap_eV": 3.361, "highest_filled_state_shares": {"O": 0.95, "Si": 0.04, "Hf": 0.0, "Pb": 0.0, "Sr": 0.01}, "lowest_empty_state_shares": {"O": 0.41, "Si": 0.0, "Hf": 0.58, "Pb": 0.01, "Sr": 0.0}, "threshold_shift_V": 0.674, "largest_force_left_eV_per_angstrom": 0.099, "dopants": {"Pb": {"effective_coordination_number": 3.77, "oxygen_bond_angstrom": 2.384, "share_of_its_oxygens_on_Si": 0.54, "share_of_its_oxygens_on_Hf": 0.46}, "Sr": {"effective_coordination_number": 4.66, "oxygen_bond_angstrom": 2.492, "share_of_its_oxygens_on_Si": 0.47, "share_of_its_oxygens_on_Hf": 0.63}}, "Si_O_Si_bridges": 41, "oxygens_on_one_Si": 14, "O_O_bonds": 0}, "structure_from_the_learned_potentials": {"cell_angstrom": [10.5, 10.5, 29.0], "elements": "O Si O Si O O O O O O Si O Si O O O O Si O Si O O O Si O O Si O O O O Si Si Si O O Si O Si O O O O O O O Si Si Si O Si O Si Si O Si O O O O Si O Si Si O O O O O O Si O O Hf O O O O O O O Hf O O Hf O O Hf Hf Hf Hf O O O O O Hf O O O O O Hf O Hf Hf Hf O Hf O Hf Hf O O O Hf O Hf Hf O O O O Hf O O O O O O Hf O O Hf O O Hf O O Hf Hf O O O Pb Pb O O O O O O O Pb Sr Pb Sr O Sr Sr", "tags": "1000110001011011010110111001100111110001110011100010011110000100000001001121121222111222111222112121122121211221121121122122122221122211211222111111111111111111", "positions_angstrom": [[2.269, 4.172, 17.615], [8.499, 0.38, 6.238], [6.005, 5.307, 7.83], [9.253, 5.872, 6.772], [7.45, 2.037, 11.81], [7.107, 3.704, 9.588], [2.183, 1.842, 8.018], [8.112, 10.235, 7.681], [0.698, 2.908, 6.098], [6.451, 8.926, 9.17], [9.8, 2.844, 6.945], [10.034, 5.605, 10.089], [0.986, 2.071, 9.136], [5.594, 0.103, 7.211], [0.998, 5.243, 15.406], [9.789, 0.607, 12.193], [1.512, 9.627, 7.687], [6.989, 8.527, 10.637], [10.091, 1.973, 8.282], [9.448, 7.012, 9.603], [4.496, 3.892, 9.703], [7.318, 10.379, 5.226], [6.416, 0.976, 9.486], [7.046, 4.987, 13.448], [7.638, 9.778, 11.461], [7.854, 5.862, 5.94], [1.434, 7.113, 5.923], [1.82, 6.789, 11.508], [1.3, 9.289, 11.816], [1.994, 0.681, 5.658], [9.397, 4.352, 7.311], [1.482, 8.099, 10.703], [0.867, 0.383, 11.874], [0.817, 4.55, 16.871], [2.718, 8.461, 9.668], [5.762, 7.85, 11.454], [5.011, 2.874, 6.023], [5.503, 6.865, 5.722], [4.252, 7.87, 5.73], [8.162, 7.419, 10.47], [3.981, 6.502, 13.04], [1.211, 1.02, 10.37], [9.069, 6.907, 8.036], [4.816, 9.271, 5.014], [0.117, 8.11, 9.828], [6.513, 6.547, 13.608], [7.838, 3.41, 10.982], [2.5, 8.381, 8.079], [2.096, 2.129, 6.414], [8.59, 2.023, 6.215], [5.275, 7.452, 12.962], [5.71, 4.23, 5.442], [5.738, 3.947, 8.706], [0.128, 4.287, 10.772], [9.432, 3.192, 10.794], [8.139, 0.573, 12.281], [0.792, 4.475, 12.222], [1.685, 7.072, 7.543], [0.053, 6.23, 5.805], [9.991, 10.393, 5.932], [1.025, 9.971, 6.157], [7.692, 4.71, 11.958], [6.66, 10.376, 8.393], [6.28, 5.552, 6.229], [3.852, 8.416, 7.197], [5.303, 1.534, 5.141], [3.381, 3.003, 5.988], [5.571, 2.79, 7.567], [1.128, 8.597, 5.328], [1.213, 3.568, 9.753], [5.718, 0.02, 5.588], [2.946, 6.941, 5.238], [1.294, 2.594, 19.828], [6.04, 1.93, 14.0], [6.4, 9.281, 22.166], [10.256, 7.902, 19.601], [10.445, 3.2, 16.594], [6.398, 4.035, 22.167], [5.843, 3.892, 13.497], [8.151, 3.708, 23.978], [8.15, 8.96, 23.979], [4.648, 5.149, 22.461], [0.577, 9.219, 17.364], [4.746, 0.101, 20.357], [10.013, 6.061, 19.756], [9.899, 9.283, 22.162], [1.157, 1.266, 23.926], [8.149, 10.398, 22.452], [2.681, 3.995, 19.546], [3.603, 10.422, 13.806], [3.289, 7.329, 19.896], [9.902, 1.308, 21.971], [4.651, 1.266, 23.925], [2.896, 4.036, 22.168], [10.325, 5.375, 17.909], [7.606, 0.608, 13.799], [4.65, 10.396, 22.453], [1.353, 5.41, 20.336], [1.147, 3.706, 23.986], [4.744, 0.962, 12.532], [8.49, 10.471, 20.275], [6.399, 6.559, 21.976], [2.899, 7.812, 23.557], [9.794, 0.921, 18.127], [2.898, 2.56, 23.553], [2.761, 0.741, 19.764], [9.9, 2.562, 23.554], [4.283, 5.333, 20.203], [2.604, 8.994, 17.289], [1.145, 8.96, 23.98], [1.149, 5.147, 22.46], [9.487, 9.472, 18.734], [1.874, 0.879, 13.026], [2.902, 1.313, 21.965], [2.864, 9.191, 19.409], [6.264, 5.834, 19.455], [4.645, 3.706, 23.981], [9.915, 1.698, 19.957], [5.893, 9.588, 18.906], [9.902, 4.032, 22.167], [8.142, 1.27, 23.923], [7.669, 8.92, 18.092], [1.155, 6.519, 23.929], [1.148, 10.399, 22.452], [2.617, 0.662, 17.726], [2.904, 6.562, 21.973], [2.898, 9.287, 22.171], [9.899, 6.558, 21.976], [8.151, 6.518, 23.931], [6.696, 6.227, 17.611], [6.321, 2.235, 19.957], [6.397, 1.309, 21.967], [4.65, 8.956, 23.979], [6.4, 7.81, 23.558], [6.548, 2.533, 15.78], [4.855, 9.185, 17.319], [9.9, 7.815, 23.555], [6.136, 3.906, 18.864], [4.014, 2.501, 19.599], [6.397, 2.561, 23.551], [8.151, 5.148, 22.458], [4.649, 6.516, 23.935], [8.249, 2.745, 20.002], [5.248, 7.718, 19.706], [0.655, 0.909, 16.34], [3.253, 4.916, 11.579], [4.374, 1.165, 15.045], [2.801, 7.071, 18.034], [2.56, 9.161, 15.256], [4.916, 8.81, 13.763], [8.12, 5.548, 20.245], [8.224, 4.816, 14.561], [0.914, 0.112, 20.355], [10.179, 3.642, 14.094], [1.84, 7.08, 14.015], [6.61, 7.948, 16.172], [7.956, 3.983, 16.971], [6.306, 1.034, 18.456], [4.318, 1.43, 10.188], [4.592, 2.293, 17.074]]}, "structure_after_r2SCAN": {"cell_angstrom": [10.5, 10.5, 29.0], "elements": "O Si O Si O O O O O O Si O Si O O O O Si O Si O O O Si O O Si O O O O Si Si Si O O Si O Si O O O O O O O Si Si Si O Si O Si Si O Si O O O O Si O Si Si O O O O O O Si O O Hf O O O O O O O Hf O O Hf O O Hf Hf Hf Hf O O O O O Hf O O O O O Hf O Hf Hf Hf O Hf O Hf Hf O O O Hf O Hf Hf O O O O Hf O O O O O O Hf O O Hf O O Hf O O Hf Hf O O O Pb Pb O O O O O O O Pb Sr Pb Sr O Sr Sr", "tags": "1000110001011011010110111001100111110001110011100010011110000100000001001121121222111222111222112121122121211221121121122122122221122211211222111111111111111111", "positions_angstrom": [[1.966, 4.245, 17.436], [8.499, 0.38, 6.238], [6.005, 5.307, 7.83], [9.253, 5.872, 6.772], [7.394, 1.992, 11.779], [7.114, 3.679, 9.554], [2.183, 1.842, 8.018], [8.112, 10.235, 7.681], [0.698, 2.908, 6.098], [6.412, 8.911, 9.122], [9.8, 2.844, 6.945], [9.969, 5.576, 10.074], [0.972, 2.066, 9.13], [5.594, 0.103, 7.211], [0.716, 5.234, 15.228], [9.673, 0.488, 12.116], [1.512, 9.627, 7.687], [6.892, 8.46, 10.592], [10.091, 1.973, 8.282], [9.407, 6.999, 9.605], [4.495, 3.871, 9.699], [7.318, 10.379, 5.226], [6.421, 0.968, 9.489], [6.876, 4.925, 13.365], [7.482, 9.7, 11.47], [7.854, 5.862, 5.94], [1.434, 7.113, 5.923], [1.808, 6.733, 11.385], [1.291, 9.272, 11.792], [1.994, 0.681, 5.658], [9.397, 4.352, 7.311], [1.465, 8.082, 10.663], [0.767, 0.349, 11.827], [0.513, 4.584, 16.699], [2.708, 8.5, 9.661], [5.635, 7.747, 11.337], [5.011, 2.874, 6.023], [5.503, 6.865, 5.722], [4.252, 7.87, 5.73], [8.104, 7.389, 10.455], [3.863, 6.395, 12.982], [1.151, 0.988, 10.34], [9.069, 6.907, 8.036], [4.816, 9.271, 5.014], [0.071, 8.104, 9.837], [6.376, 6.496, 13.499], [7.808, 3.361, 10.956], [2.5, 8.381, 8.079], [2.096, 2.129, 6.414], [8.59, 2.023, 6.215], [5.126, 7.374, 12.843], [5.71, 4.23, 5.442], [5.738, 3.947, 8.706], [0.084, 4.279, 10.77], [9.409, 3.157, 10.807], [8.025, 0.504, 12.241], [0.718, 4.505, 12.222], [1.685, 7.072, 7.543], [0.053, 6.23, 5.805], [9.991, 10.393, 5.932], [1.025, 9.971, 6.157], [7.635, 4.655, 11.929], [6.66, 10.376, 8.393], [6.28, 5.552, 6.229], [3.852, 8.416, 7.197], [5.303, 1.534, 5.141], [3.381, 3.003, 5.988], [5.571, 2.79, 7.567], [1.128, 8.597, 5.328], [1.187, 3.557, 9.764], [5.718, 0.02, 5.588], [2.946, 6.941, 5.238], [0.93, 2.686, 19.618], [5.876, 1.864, 13.871], [6.046, 9.397, 21.921], [9.858, 7.988, 19.358], [10.168, 3.217, 16.446], [6.044, 4.15, 21.922], [5.656, 3.841, 13.311], [7.796, 3.824, 23.733], [7.796, 9.076, 23.734], [4.294, 5.265, 22.216], [0.203, 9.266, 17.111], [4.411, 0.205, 20.113], [9.661, 6.151, 19.528], [9.545, 9.399, 21.918], [0.802, 1.382, 23.681], [7.794, 10.513, 22.208], [2.336, 4.059, 19.368], [3.425, 10.37, 13.658], [2.92, 7.384, 19.639], [9.548, 1.424, 21.726], [4.296, 1.382, 23.68], [2.542, 4.152, 21.923], [10.001, 5.418, 17.706], [7.474, 0.555, 13.756], [4.296, 10.512, 22.208], [1.012, 5.53, 20.1], [0.793, 3.822, 23.741], [4.59, 0.894, 12.38], [8.155, 10.558, 20.039], [6.045, 6.675, 21.731], [2.544, 7.928, 23.312], [9.44, 0.988, 17.884], [2.544, 2.675, 23.308], [2.405, 0.81, 19.496], [9.545, 2.678, 23.309], [3.926, 5.411, 19.976], [2.238, 9.047, 17.045], [0.791, 9.075, 23.735], [0.795, 5.263, 22.215], [9.103, 9.556, 18.483], [1.714, 0.912, 12.991], [2.548, 1.428, 21.72], [2.56, 9.264, 19.174], [5.911, 5.883, 19.202], [4.291, 3.822, 23.736], [9.561, 1.786, 19.704], [5.482, 9.629, 18.628], [9.548, 4.147, 21.922], [7.788, 1.385, 23.678], [7.281, 8.984, 17.884], [0.801, 6.635, 23.684], [0.794, 10.515, 22.207], [2.253, 0.729, 17.473], [2.55, 6.678, 21.728], [2.544, 9.403, 21.926], [9.545, 6.674, 21.731], [7.797, 6.634, 23.686], [6.372, 6.258, 17.38], [5.925, 2.254, 19.688], [6.043, 1.425, 21.722], [4.296, 9.072, 23.734], [6.046, 7.926, 23.313], [6.281, 2.553, 15.626], [4.488, 9.181, 17.042], [9.545, 7.93, 23.31], [5.751, 3.954, 18.645], [3.657, 2.564, 19.347], [6.043, 2.677, 23.306], [7.797, 5.264, 22.213], [4.295, 6.632, 23.69], [7.876, 2.794, 19.689], [4.887, 7.761, 19.438], [0.273, 0.915, 16.063], [3.241, 4.759, 11.567], [4.209, 1.086, 14.899], [2.414, 7.138, 17.789], [2.291, 9.131, 15.031], [4.742, 8.74, 13.625], [7.771, 5.624, 20.001], [7.992, 4.734, 14.521], [0.562, 0.186, 20.098], [9.945, 3.621, 13.967], [1.65, 6.988, 13.832], [6.321, 7.992, 15.939], [7.694, 3.931, 16.886], [5.894, 1.084, 18.169], [4.254, 1.374, 10.029], [4.224, 2.448, 16.804]]}, "run_times": ["melt and quench of 2 cells with the learned potential PET-MAD, 64 runs (160 atoms): 3,573 to 6,079 s each on 4 vCPUs (AMD EPYC, Intel Xeon).", "r²SCAN relaxation, 128 runs (160 atoms): 104 to 586 s each on 16 vCPUs (AMD EPYC, Intel Xeon).", "HSE06 single point, 4 runs (160 atoms): 405 to 635 s each on 16 vCPUs (AMD EPYC)."]}